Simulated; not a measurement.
{"formula": "RbYTe4", "space_group": "P4/nbm", "property": "spin–orbit splittings at the band edges", "method": {"name": "r²SCAN with spin–orbit coupling", "program": "dft", "known_error": "In our tests on 11 semiconductors with no atom heavier than tellurium, r²SCAN's split-off energies were typically 5% under the measured ones (in Carrier and Wei, arXiv:cond-mat/0403409), while its gaps are usually too narrow, and its spin splittings have had only one test against measurement (Sakano et al., arXiv:1205.3005)."}, "notes": ["The bands, and so the gap, were made self-consistent with spin–orbit coupling, with no atom moved.", "The crystal has an inversion, which with time reversal keeps every level twofold, so no band's spins are split.", "Coordinates of k are in the reciprocal axes of the conventional cell."], "caution": "The crystal's structure or ground state is in some doubt; see the notes after the results.", "structure": {"origin_choice": 2, "cell": {"a": 6.848, "c": 8.968}, "sites": [["Rb", "2a", 0.25, 0.25, 0], ["Y", "2b", 0.25, 0.25, 0.5], ["Te", "8m", 0.1055, 0.8945, 0.2965]], "relaxed_in": "r²SCAN+rVV10", "starting_structure": "a calculated one from the Alexandria database"}, "values": {"r²SCAN_gap_without_the_coupling_eV": 0.36, "r²SCAN_gap_with_the_coupling_eV": 0.32, "valence_top_at": "Γ", "conduction_bottom_at": "near k = (0.28, 0.28, 0)", "valence_spin_splitting_meV": 0, "valence_spin_splitting_coefficient_α_eV_Å": 0, "conduction_spin_splitting_meV": 0, "conduction_spin_splitting_coefficient_α_eV_Å": 0}, "ground_state": {"method": "r²SCAN+rVV10", "program": "dft", "energy_above_hull_meV_per_atom": 0, "magnetic_order": "none"}, "notes_on_the_results": {"notes": ["Without the coupling, neither edge is a threefold level that lies clear of the other bands, so no split-off energy is given.", "The remaining notes are on the crystal's structure and ground state.", "In r²SCAN+rVV10, a gap as narrow as this crystal's is often half the real one, or less."]}, "run_times": {"this_property": ["r²SCAN single point, 2 runs (12 atoms): 12 s (36 k-points) and 22 s (96 k-points) on 4 vCPUs (Intel Xeon).", "r²SCAN single point with band energies (12 atoms, 64 k-points, bands at 39 k-points): 13 s on 16 vCPUs (Intel Xeon).", "r²SCAN single point with band energies (12 atoms, 64 k-points, bands at 10 k-points): 24 s on 4 vCPUs (Intel Xeon).", "r²SCAN+SOC single point with band energies (12 atoms, 36 k-points, with a search for the band edges over many further k-points): 17 s on 16 vCPUs (Intel Xeon).", "Together these used 12 vCPU-minutes."]}}